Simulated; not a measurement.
{"formula": "KNa2NpO4", "space_group": "Fmmm", "property": "orbital make-up of the electronic states", "method": {"name": "r²SCAN+U (U = 1 eV on Np), with Löwdin's projections of the states", "program": "dft", "known_error": "We haven't tested it with a U on an f shell, and without a U another choice of orbitals often changes a share by 10 to 60% of itself, and typically moves a centre by 0.1 eV, or by 0.3 for an early metal's d and 0.7 for a metal's p."}, "notes": ["The DFT code projects the states on free atoms' orbitals, made orthogonal by Löwdin's method, and our own script averages over energy, so counts and shares are approximate.", "A shell's centre is the mean energy of the middle 80% of its filled states, over all its element's atoms, and its marks are the means around their 10% and 90% points. Its count includes its share of the bonds, so a formally empty shell has one too.", "What a shell has below the lowest energy that is counted, as in the 2s bands of N, O and F, is left out, so its count can be short.", "Energies are from the valence-band top, and states are counted down to −12 eV, or −17 for K 3p. A shell may have gaps between its marks, so its centre is a mean and needn't be a level. Weight in a distant band can pull a mark far out, and the centre too.", "The U lowers the filled states of the shell that it acts on and raises the empty ones, so these figures depend on its size.", "In reality the 5f states of Np are much changed by spin–orbit coupling and by correlation, which are left out, so their figures are only a rough guide.", "The shares of the highest filled and the lowest empty state are means over any states that are degenerate with them. Those within 0.3 eV can differ, since a flatter band nearby can outweigh that state.", "The rest of the states lies in shells that aren't named, such as most elements' outer s, or in no orbital, as between the atoms. Most metals' empty p shells aren't projected on, so their neighbours' counts and shares take in part of that weight.", "The d shell of Np is wide enough to take in part of the neighbours' states, so its weight in the filled states can be too high.", "The remaining notes are on the crystal's structure and ground state.", "The ground state's moments on neptunium are the spins alone, without the orbital moments that spin–orbit coupling brings. The real moments on neptunium, and their order, may be quite different, or they may vanish.", "With spin–orbit coupling a gap in r²SCAN+U is usually too narrow, so it needn't be nearer the real one than the gap without.", "r²SCAN+U can choose the wrong magnetic order, or give one to a crystal that really has none."], "caution": "The crystal's structure or ground state is in some doubt; see the notes after the results.", "structure": {"cell": {"a": 7.08, "b": 9.528, "c": 13.567}, "sites": [["K", "8i", 0, 0, 0.112], ["Na", "8e", 0.25, 0.25, 0], ["Na", "8f", 0.25, 0.25, 0.25], ["Np", "8i", 0, 0, 0.3677], ["O", "8d", 0.25, 0, 0.25], ["O", "8g", 0.3034, 0, 0], ["O", "16m", 0, 0.2066, 0.3717]], "relaxed_in": "r²SCAN+U (U = 1 eV on Np)", "starting_structure": "a calculated one, made by putting other elements into a structure from the Materials Project or the Crystallography Open Database and relaxing it with the learned potential PET-OMat"}, "values": {"filled_shells": {"K 3p": {"electrons_per_atom": 5.9, "centre_eV": -12.9, "lower_mark_eV": -13.3, "upper_mark_eV": -12.6}, "Np 6d": {"electrons_per_atom": 1.6, "centre_eV": -3.61, "lower_mark_eV": -4.4, "upper_mark_eV": -2.3}, "Np 5f": {"electrons_per_atom": 3.7, "centre_eV": -1.5, "lower_mark_eV": -3.1, "upper_mark_eV": -0.1}, "O 2p": {"electrons_per_atom": 4.8, "centre_eV": -2.67, "lower_mark_eV": -4.1, "upper_mark_eV": -1.4}}, "shares_within_0.3_eV_of_the_valence_band_top_percent": {"Np 5f": 75, "O 2p": 22, "Np 6d": 1, "the rest": 2}, "shares_within_0.3_eV_of_the_conduction_band_bottom_percent": {"Np 5f": 88, "O 2p": 9, "Np 6d": 1, "the rest": 3}, "shares_of_the_highest_filled_state_percent": {"Np 5f": 74, "O 2p": 24, "the rest": 2}, "shares_of_the_lowest_empty_state_percent": {"Np 5f": 93, "O 2p": 5, "Np 6d": 1, "the rest": 2}}, "ground_state": {"method": "r²SCAN+U", "program": "dft", "energy_above_hull_meV_per_atom": 18, "magnetic_order": "antiferromagnetic"}, "notes_on_the_results": {"notes": ["The highest energy at which K 3p holds most of the states is −12.51 eV, and the next band begins 7.75 eV above that.", "The remaining notes are on the crystal's structure and ground state.", "An order of the f orbitals strains the crystal by up to 0.3% and shifts atoms by up to 0.01 Å, which is averaged out in the structure that is given.", "The electrons with a U may settle in several states, and this is the lowest that a search found in this cell.", "The ground state's band edges weren't searched for again with spin–orbit coupling, so its gap with that may be too wide."]}, "run_times": {"this_property": ["r²SCAN+U single point with density of states (32 atoms, 75 k-points, 400-point k-mesh for the density of states, spin-polarised): 16 min on 16 vCPUs (Intel Xeon)."]}}